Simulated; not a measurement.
{"material": "amorphous BaSiO₃ on Si", "family": "amorphous insulators on silicon, germanium and other cubic channels", "design": {"channel": "Si", "host": "Ba", "guest": "Si", "share": 0.5, "nitrogen": 0}, "what": "one periodic stack of amorphous BaSiO₃ and Si(001), with two interfaces", "formula": "Ba23O85Si111", "method": "A stack is periodic, with two abrupt interfaces on Si(001), and has no native oxide, interlayer, hydrogen or fixed charge. The insulator has just enough extra anions to take the electrons of the faces' cut bonds. The insulator was melted and quenched between the faces by the learned potential PET-MAD, with every mass set to 25 u, under restraints that keep the channel whole, its back bonds free of anions, the anions apart and the film unpolarised. Then r²SCAN relaxed it for up to about eight steps at one k-point, with the channel's inner planes held, and lined up the two sides by the potentials at their atoms. The insulator's edges are medians over 6 cells of the glass alone, which PET-MAD quenched and r²SCAN relaxed. They are from PBE0 with 1/ε∞ of exact exchange, in one snapshot of PET-MAD's zero-point and 300 K vibrations. The channel's edges are HSE06's at r²SCAN's lattice, with the valence edge raised as spin–orbit coupling raises r²SCAN's. The code is our DFT code, but for the channel's lattice and spin–orbit shift and the glass's ε∞, which are VASP's.", "check_against_measurements": {"summary": "This method failed its check, against internal photoemission from one group on 12 channels and photoemission from seven groups on silicon. Between channels, a change in the insulator's conduction edge over the channel's valence edge was 0.68 eV off (root mean square), where 0.5 was allowed and predicting no change gives 0.70. A change of insulator was 0.69 eV off for electrons, against 0.64, and 0.87 for holes, against 0.92. Without silica, both were about twice as far off as predicting no change. Against internal photoemission, the conduction edges of insulators other than silica lay 0.5 eV too low on silicon, on average, and 0.5 eV too high on germanium. Barriers for holes were 0.7 eV too high on average, and Al₂O₃'s and HfO₂'s on silicon 0.9 to 2.3 eV too high. Nine of the alloy channels weren't compared, SiGe among them. The channel's gap, which the barrier for electrons subtracts, is unchecked, as are the density, the permittivity and the bonds.", "properties": {}}, "caveats": ["The potential feels no long-range field, and it sets where the ions near the interface end up, and so the interface's dipole. Melting eight pairs again in r²SCAN moved their mean barriers by up to 0.7 eV, and the standard errors leave that out.", "A stack has a gap if r²SCAN gives it over 0.3 eV at its one k-point. The others are averaged in, and the mean is unsound if they are the majority.", "By our own rule, a cell is partly crystallised if its cations' strongest Bragg peak is over half a perfect crystal's. Glassy ones have 0.15 to 0.4 of it, and some lie between.", "The hybrid's gaps of these glasses can miss those of real films by about 2 eV either way. Silica's is 9.9 eV against a measured 8.9 (Afanas'ev and Stesmans, 2000)."], "against_photoemission": "This very pair wasn't compared. In the check's Si₀.₆Hf₀.₄O₂ on Si, the insulator's conduction edge over the channel's valence edge is 0.28 eV above one group's measured value, and the barrier for holes is 1.22 eV above one group's measured value. In the check's SiO₂ on Si, the insulator's conduction edge over the channel's valence edge is 0.11 eV below the median of 3 series of measurements (whose values span 0.2 eV), and the barrier for holes is 1.13 eV above the median of 5 series of measurements (whose values span 0.5 eV). This design may miss by another amount.", "this_stack": {"electron_barrier_ev": 2.603, "hole_barrier_ev": 3.184, "r2scan_gap_at_one_k_point_ev": 0.017}, "mean_of_all_stacks": {"electron_barrier_ev": 1.823, "hole_barrier_ev": 3.963, "percent_with_a_gap": 80.0}, "partly_crystallised": false, "strongest_bragg_peak_of_the_cations": 0.209, "mean_atom_of_the_channel_faces": {"bonds_to_insulator_anions": 1.875, "bonds_to_insulator_cations": 0.0, "bonds_along_the_face": 0.125, "share_with_under_four_bonds": 0.0}, "largest_force_left_ev_angstrom": 0.422, "quench_ps": 13.8, "structure_from_learned_potential": {"lattice_angstrom": [[10.88, 0.0, 0.0], [0.0, 10.88, 0.0], [0.0, 0.0, 34.938]], "sites_fractional": [["Si", 0.9879, 0.9683, 0.3961], ["Si", 0.2624, 0.2681, 0.3895], ["Si", 0.9783, 0.4822, 0.3903], ["Si", 0.28, 0.7543, 0.3891], ["Si", 0.472, 0.9713, 0.387], ["Si", 0.7744, 0.2785, 0.3872], ["Si", 0.4773, 0.4716, 0.3891], ["Si", 0.7683, 0.7657, 0.3983], ["Si", 0.1211, 0.3755, 0.3511], ["Si", 0.3642, 0.1182, 0.3509], ["Si", 0.126, 0.8656, 0.3537], ["Si", 0.3809, 0.6171, 0.3491], ["Si", 0.6246, 0.3745, 0.3491], ["Si", 0.8831, 0.1196, 0.355], ["Si", 0.6268, 0.8657, 0.3536], ["Si", 0.8689, 0.6271, 0.3538], ["Si", 0.9991, 0.2462, 0.3126], ["Si", 0.2423, 0.9948, 0.3119], ["Si", 0.9986, 0.7461, 0.3132], ["Si", 0.2461, 0.4998, 0.3114], ["Si", 0.4973, 0.2441, 0.3121], ["Si", 0.7492, 0.0001, 0.3142], ["Si", 0.5033, 0.7482, 0.3117], ["Si", 0.7493, 0.503, 0.3119], ["Si", 0.125, 0.125, 0.2725], ["Si", 0.375, 0.375, 0.2725], ["Si", 0.125, 0.625, 0.2725], ["Si", 0.375, 0.875, 0.2725], ["Si", 0.625, 0.125, 0.2725], ["Si", 0.875, 0.375, 0.2725], ["Si", 0.625, 0.625, 0.2725], ["Si", 0.875, 0.875, 0.2725], ["Si", 0.0, 0.0, 0.2335], ["Si", 0.25, 0.25, 0.2335], ["Si", 0.0, 0.5, 0.2335], ["Si", 0.25, 0.75, 0.2335], ["Si", 0.5, 0.0, 0.2335], ["Si", 0.75, 0.25, 0.2335], ["Si", 0.5, 0.5, 0.2335], ["Si", 0.75, 0.75, 0.2335], ["Si", 0.125, 0.375, 0.1946], ["Si", 0.375, 0.125, 0.1946], ["Si", 0.125, 0.875, 0.1946], ["Si", 0.375, 0.625, 0.1946], ["Si", 0.625, 0.375, 0.1946], ["Si", 0.875, 0.125, 0.1946], ["Si", 0.625, 0.875, 0.1946], ["Si", 0.875, 0.625, 0.1946], ["Si", 0.0, 0.25, 0.1557], ["Si", 0.25, 0.0, 0.1557], ["Si", 0.0, 0.75, 0.1557], ["Si", 0.25, 0.5, 0.1557], ["Si", 0.5, 0.25, 0.1557], ["Si", 0.75, 0.0, 0.1557], ["Si", 0.5, 0.75, 0.1557], ["Si", 0.75, 0.5, 0.1557], ["Si", 0.125, 0.125, 0.1168], ["Si", 0.375, 0.375, 0.1168], ["Si", 0.125, 0.625, 0.1168], ["Si", 0.375, 0.875, 0.1168], ["Si", 0.625, 0.125, 0.1168], ["Si", 0.875, 0.375, 0.1168], ["Si", 0.625, 0.625, 0.1168], ["Si", 0.875, 0.875, 0.1168], ["Si", 0.9984, 0.0048, 0.0761], ["Si", 0.2483, 0.2524, 0.0768], ["Si", 0.9986, 0.5016, 0.0792], ["Si", 0.2473, 0.7531, 0.0786], ["Si", 0.5009, 0.0038, 0.0778], ["Si", 0.7506, 0.251, 0.0778], ["Si", 0.5018, 0.4987, 0.0768], ["Si", 0.7511, 0.7497, 0.0773], ["Si", 0.1234, 0.3837, 0.0394], ["Si", 0.3794, 0.1328, 0.0383], ["Si", 0.1267, 0.8795, 0.0382], ["Si", 0.373, 0.6281, 0.0408], ["Si", 0.6311, 0.3755, 0.0374], ["Si", 0.8822, 0.1413, 0.0365], ["Si", 0.635, 0.8846, 0.0393], ["Si", 0.8726, 0.6185, 0.039], ["Si", 0.9665, 0.3101, 0.9975], ["Si", 0.2762, 0.9856, 0.9999], ["Si", 0.0172, 0.7287, 0.0031], ["Si", 0.2302, 0.5261, 0.9998], ["Si", 0.523, 0.2384, 0.9963], ["Si", 0.7377, 0.0351, 0.999], ["Si", 0.4873, 0.7722, 0.0055], ["Si", 0.791, 0.4589, 0.9977], ["O", 0.4205, 0.0111, 0.5004], ["O", 0.8701, 0.9481, 0.5421], ["Ba", 0.0018, 0.0834, 0.8307], ["Si", 0.8413, 0.4838, 0.717], ["O", 0.8797, 0.9757, 0.6169], ["O", 0.6024, 0.7446, 0.7383], ["Ba", 0.5416, 0.8569, 0.8023], ["O", 0.3478, 0.0902, 0.6284], ["O", 0.7693, 0.8032, 0.8286], ["O", 0.4797, 0.2951, 0.9572], ["O", 0.7982, 0.0045, 0.9578], ["O", 0.711, 0.052, 0.4726], ["Ba", 0.0256, 0.8043, 0.598], ["Si", 0.8236, 0.009, 0.9117], ["O", 0.1917, 0.809, 0.5457], ["O", 0.3829, 0.8778, 0.9943], ["O", 0.2007, 0.2349, 0.4312], ["O", 0.2329, 0.6831, 0.4291], ["Si", 0.796, 0.0032, 0.5791], ["O", 0.7671, 0.2464, 0.7608], ["Si", 0.9525, 0.7824, 0.9193], ["Si", 0.4723, 0.5869, 0.5484], ["O", 0.3445, 0.32, 0.595], ["O", 0.7142, 0.4612, 0.6967], ["Si", 0.1963, 0.6531, 0.8866], ["O", 0.2077, 0.1546, 0.8552], ["Ba", 0.9079, 0.1133, 0.6735], ["O", 0.7268, 0.718, 0.4394], ["O", 0.3237, 0.1073, 0.7393], ["O", 0.0743, 0.2956, 0.4974], ["Si", 0.4066, 0.1885, 0.7674], ["O", 0.4719, 0.6206, 0.6874], ["Ba", 0.6822, 0.5025, 0.4716], ["Si", 0.851, 0.4673, 0.8068], ["O", 0.0464, 0.0019, 0.437], ["O", 0.6584, 0.9465, 0.5794], ["O", 0.7352, 0.0329, 0.724], ["O", 0.5898, 0.7301, 0.875], ["O", 0.5937, 0.6377, 0.5277], ["Si", 0.4305, 0.1565, 0.5045], ["O", 0.7579, 0.4849, 0.954], ["O", 0.945, 0.7816, 0.9658], ["Si", 0.4736, 0.3156, 0.5709], ["O", 0.699, 0.0512, 0.8003], ["O", 0.319, 0.6907, 0.908], ["O", 0.4765, 0.4352, 0.5434], ["O", 0.32, 0.7743, 0.7878], ["Ba", 0.8372, 0.8029, 0.759], ["Si", 0.0663, 0.642, 0.7024], ["O", 0.181, 0.7381, 0.847], ["O", 0.0151, 0.3017, 0.9545], ["O", 0.4166, 0.1284, 0.8106], ["O", 0.122, 0.6286, 0.9905], ["O", 0.8723, 0.3823, 0.4054], ["O", 0.1576, 0.5281, 0.7123], ["O", 0.3024, 0.2325, 0.4985], ["O", 0.4788, 0.1894, 0.5472], ["O", 0.1747, 0.5121, 0.8747], ["Ba", 0.5436, 0.4901, 0.7448], ["O", 0.2339, 0.4499, 0.4637], ["O", 0.9977, 0.1519, 0.7519], ["O", 0.8362, 0.1374, 0.8908], ["O", 0.2435, 0.0386, 0.9593], ["Si", 0.5437, 0.7547, 0.6944], ["O", 0.9405, 0.5618, 0.8271], ["O", 0.5346, 0.0499, 0.4214], ["O", 0.8322, 0.3802, 0.5997], ["O", 0.3763, 0.3623, 0.3971], ["Si", 0.2984, 0.2292, 0.6322], ["Si", 0.1604, 0.5754, 0.4541], ["Si", 0.6913, 0.1154, 0.7592], ["O", 0.432, 0.1139, 0.8839], ["O", 0.8742, 0.8724, 0.4035], ["Ba", 0.4657, 0.8771, 0.6091], ["O", 0.7109, 0.9284, 0.8925], ["Si", 0.7401, 0.2652, 0.6038], ["O", 0.15, 0.2508, 0.635], ["O", 0.446, 0.8696, 0.6898], ["O", 0.5299, 0.219, 0.4748], ["O", 0.1119, 0.714, 0.6641], ["O", 0.2911, 0.468, 0.9634], ["O", 0.7045, 0.2382, 0.4269], ["O", 0.5962, 0.3192, 0.5975], ["O", 0.3266, 0.9356, 0.8453], ["O", 0.1283, 0.9227, 0.7995], ["O", 0.5232, 0.528, 0.4279], ["Ba", 0.5301, 0.1105, 0.6783], ["O", 0.0681, 0.6975, 0.9094], ["Ba", 0.9317, 0.4683, 0.8991], ["Si", 0.1987, 0.3049, 0.4733], ["O", 0.3643, 0.2996, 0.6684], ["Ba", 0.186, 0.2943, 0.7158], ["Ba", 0.6491, 0.8603, 0.5065], ["O", 0.3476, 0.6336, 0.5262], ["Ba", 0.4435, 0.8876, 0.9165], ["O", 0.7291, 0.2037, 0.6455], ["Ba", 0.2382, 0.8883, 0.7255], ["Ba", 0.6396, 0.2059, 0.8543], ["Ba", 0.0551, 0.36, 0.5726], ["Ba", 0.2327, 0.9027, 0.4766], ["O", 0.3695, 0.3317, 0.7679], ["O", 0.5514, 0.1739, 0.752], ["O", 0.0362, 0.5406, 0.4302], ["O", 0.8303, 0.719, 0.9002], ["Si", 0.7249, 0.7871, 0.8719], ["O", 0.9301, 0.3597, 0.7197], ["O", 0.5446, 0.7224, 0.967], ["Si", 0.235, 0.8448, 0.8189], ["O", 0.1434, 0.582, 0.5701], ["O", 0.9494, 0.3487, 0.7954], ["Si", 0.3375, 0.0902, 0.8494], ["Si", 0.9133, 0.2687, 0.7573], ["Ba", 0.9206, 0.1113, 0.4909], ["Ba", 0.2979, 0.5431, 0.645], ["O", 0.4626, 0.625, 0.5932], ["O", 0.3722, 0.8674, 0.4062], ["Ba", 0.6715, 0.5595, 0.6313], ["O", 0.7866, 0.1581, 0.5729], ["O", 0.6422, 0.7706, 0.6599], ["Si", 0.6202, 0.1346, 0.4486], ["O", 0.9508, 0.9257, 0.905], ["O", 0.0553, 0.7298, 0.7397], ["O", 0.8121, 0.5214, 0.7628], ["O", 0.7408, 0.4156, 0.8321], ["O", 0.9205, 0.5908, 0.6959], ["Ba", 0.1516, 0.557, 0.7961], ["Si", 0.2039, 0.6637, 0.5365], ["Ba", 0.2498, 0.2546, 0.9278], ["O", 0.6209, 0.1246, 0.9897], ["O", 0.1308, 0.6446, 0.4943], ["Ba", 0.5057, 0.5396, 0.9271]]}, "structure_after_r2scan": {"lattice_angstrom": [[10.88, 0.0, 0.0], [0.0, 10.88, 0.0], [0.0, 0.0, 34.938]], "sites_fractional": [["Si", 0.9882, 0.9713, 0.3941], ["Si", 0.2671, 0.271, 0.3891], ["Si", 0.9804, 0.4848, 0.389], ["Si", 0.2821, 0.7582, 0.3873], ["Si", 0.4762, 0.9731, 0.386], ["Si", 0.7754, 0.2815, 0.3856], ["Si", 0.4797, 0.4765, 0.3875], ["Si", 0.7694, 0.768, 0.3961], ["Si", 0.1234, 0.3761, 0.3508], ["Si", 0.3669, 0.1203, 0.3507], ["Si", 0.1272, 0.8679, 0.3525], ["Si", 0.3812, 0.6197, 0.3476], ["Si", 0.6263, 0.3771, 0.3478], ["Si", 0.8832, 0.1219, 0.3539], ["Si", 0.6276, 0.8668, 0.3521], ["Si", 0.8707, 0.6285, 0.3525], ["Si", 0.0002, 0.2479, 0.3122], ["Si", 0.2447, 0.9966, 0.3117], ["Si", 0.9999, 0.7475, 0.3126], ["Si", 0.2468, 0.5003, 0.3111], ["Si", 0.4984, 0.2456, 0.312], ["Si", 0.75, 0.0011, 0.3137], ["Si", 0.5041, 0.7496, 0.3109], ["Si", 0.7509, 0.5043, 0.3112], ["Si", 0.125, 0.125, 0.2725], ["Si", 0.375, 0.375, 0.2725], ["Si", 0.125, 0.625, 0.2725], ["Si", 0.375, 0.875, 0.2725], ["Si", 0.625, 0.125, 0.2725], ["Si", 0.875, 0.375, 0.2725], ["Si", 0.625, 0.625, 0.2725], ["Si", 0.875, 0.875, 0.2725], ["Si", 0.0, 0.0, 0.2335], ["Si", 0.25, 0.25, 0.2335], ["Si", 0.0, 0.5, 0.2335], ["Si", 0.25, 0.75, 0.2335], ["Si", 0.5, 0.0, 0.2335], ["Si", 0.75, 0.25, 0.2335], ["Si", 0.5, 0.5, 0.2335], ["Si", 0.75, 0.75, 0.2335], ["Si", 0.125, 0.375, 0.1946], ["Si", 0.375, 0.125, 0.1946], ["Si", 0.125, 0.875, 0.1946], ["Si", 0.375, 0.625, 0.1946], ["Si", 0.625, 0.375, 0.1946], ["Si", 0.875, 0.125, 0.1946], ["Si", 0.625, 0.875, 0.1946], ["Si", 0.875, 0.625, 0.1946], ["Si", 0.0, 0.25, 0.1557], ["Si", 0.25, 0.0, 0.1557], ["Si", 0.0, 0.75, 0.1557], ["Si", 0.25, 0.5, 0.1557], ["Si", 0.5, 0.25, 0.1557], ["Si", 0.75, 0.0, 0.1557], ["Si", 0.5, 0.75, 0.1557], ["Si", 0.75, 0.5, 0.1557], ["Si", 0.125, 0.125, 0.1168], ["Si", 0.375, 0.375, 0.1168], ["Si", 0.125, 0.625, 0.1168], ["Si", 0.375, 0.875, 0.1168], ["Si", 0.625, 0.125, 0.1168], ["Si", 0.875, 0.375, 0.1168], ["Si", 0.625, 0.625, 0.1168], ["Si", 0.875, 0.875, 0.1168], ["Si", 0.9975, 0.0043, 0.0761], ["Si", 0.2485, 0.2523, 0.0766], ["Si", 0.9983, 0.5023, 0.0791], ["Si", 0.247, 0.7533, 0.0783], ["Si", 0.4992, 0.0043, 0.0776], ["Si", 0.7486, 0.251, 0.0777], ["Si", 0.5012, 0.4983, 0.0767], ["Si", 0.7515, 0.749, 0.0773], ["Si", 0.1213, 0.3815, 0.0396], ["Si", 0.3779, 0.1327, 0.0374], ["Si", 0.1233, 0.8776, 0.0379], ["Si", 0.3726, 0.627, 0.0407], ["Si", 0.6277, 0.3739, 0.0369], ["Si", 0.8805, 0.14, 0.0368], ["Si", 0.6326, 0.8827, 0.0401], ["Si", 0.8704, 0.6169, 0.0385], ["Si", 0.9628, 0.3079, 0.9984], ["Si", 0.2725, 0.9832, 0.9998], ["Si", 0.0171, 0.7237, 0.0027], ["Si", 0.2293, 0.5233, 0.0003], ["Si", 0.5233, 0.2354, 0.9944], ["Si", 0.7345, 0.032, 0.0007], ["Si", 0.4856, 0.7729, 0.0051], ["Si", 0.7898, 0.4554, 0.9982], ["O", 0.4155, 0.0216, 0.4976], ["O", 0.8818, 0.9533, 0.5381], ["Ba", 0.9798, 0.0728, 0.8344], ["Si", 0.8327, 0.4592, 0.7155], ["O", 0.8892, 0.9719, 0.6132], ["O", 0.6029, 0.737, 0.7368], ["Ba", 0.5428, 0.8583, 0.7981], ["O", 0.3694, 0.1078, 0.6271], ["O", 0.761, 0.8083, 0.8316], ["O", 0.4842, 0.288, 0.9537], ["O", 0.8007, 0.9934, 0.9608], ["O", 0.7082, 0.0726, 0.4752], ["Ba", 0.0181, 0.7906, 0.5911], ["Si", 0.8137, 0.9971, 0.9146], ["O", 0.1982, 0.8078, 0.5436], ["O", 0.3803, 0.8772, 0.9941], ["O", 0.2091, 0.2354, 0.4311], ["O", 0.2354, 0.6871, 0.4269], ["Si", 0.8078, 0.0063, 0.5755], ["O", 0.7936, 0.2164, 0.7712], ["Si", 0.9437, 0.7715, 0.9183], ["Si", 0.4846, 0.5948, 0.5453], ["O", 0.3703, 0.3347, 0.593], ["O", 0.7056, 0.4491, 0.694], ["Si", 0.1924, 0.6439, 0.8867], ["O", 0.1856, 0.1483, 0.8563], ["Ba", 0.8657, 0.0537, 0.6796], ["O", 0.7295, 0.7211, 0.4374], ["O", 0.3388, 0.13, 0.7386], ["O", 0.0722, 0.3061, 0.4942], ["Si", 0.4006, 0.217, 0.7705], ["O", 0.4805, 0.6307, 0.6809], ["Ba", 0.6824, 0.5073, 0.4696], ["Si", 0.8784, 0.446, 0.8028], ["O", 0.0468, 0.005, 0.4349], ["O", 0.6706, 0.9486, 0.5747], ["O", 0.6884, 0.0349, 0.7343], ["O", 0.5788, 0.7201, 0.8746], ["O", 0.6043, 0.6479, 0.5241], ["Si", 0.4285, 0.1665, 0.5022], ["O", 0.7559, 0.4786, 0.9541], ["O", 0.9445, 0.771, 0.9645], ["Si", 0.4945, 0.3251, 0.5673], ["O", 0.6541, 0.0692, 0.8107], ["O", 0.3086, 0.6821, 0.9112], ["O", 0.4947, 0.4436, 0.5391], ["O", 0.3113, 0.7797, 0.7844], ["Ba", 0.8676, 0.7467, 0.7704], ["Si", 0.0585, 0.6362, 0.6962], ["O", 0.1945, 0.7251, 0.8463], ["O", 0.0082, 0.2995, 0.9547], ["O", 0.3928, 0.1552, 0.8127], ["O", 0.1222, 0.6252, 0.9892], ["O", 0.8744, 0.3843, 0.4034], ["O", 0.1586, 0.5355, 0.7111], ["O", 0.2999, 0.2445, 0.5002], ["O", 0.4924, 0.1996, 0.543], ["O", 0.1738, 0.5025, 0.8744], ["Ba", 0.5314, 0.4985, 0.7391], ["O", 0.2381, 0.4541, 0.4602], ["O", 0.0113, 0.132, 0.7428], ["O", 0.824, 0.1259, 0.8936], ["O", 0.2373, 0.0325, 0.9587], ["Si", 0.5446, 0.7644, 0.6939], ["O", 0.9589, 0.5653, 0.8118], ["O", 0.547, 0.0438, 0.4205], ["O", 0.8475, 0.3764, 0.6042], ["O", 0.3802, 0.366, 0.3955], ["Si", 0.3225, 0.2475, 0.6301], ["Si", 0.1637, 0.5795, 0.4518], ["Si", 0.6716, 0.128, 0.7693], ["O", 0.4123, 0.1113, 0.8846], ["O", 0.8732, 0.8768, 0.4008], ["Ba", 0.4819, 0.8906, 0.6097], ["O", 0.6969, 0.9177, 0.8974], ["Si", 0.7534, 0.2621, 0.6044], ["O", 0.1752, 0.2726, 0.6316], ["O", 0.4409, 0.8747, 0.6922], ["O", 0.5163, 0.2273, 0.4688], ["O", 0.0875, 0.6756, 0.6522], ["O", 0.2905, 0.4602, 0.9645], ["O", 0.7024, 0.2436, 0.4248], ["O", 0.6184, 0.3276, 0.5927], ["O", 0.3165, 0.9404, 0.8411], ["O", 0.106, 0.9046, 0.8015], ["O", 0.5238, 0.5389, 0.4255], ["Ba", 0.5232, 0.1227, 0.6849], ["O", 0.0573, 0.6888, 0.9049], ["Ba", 0.9287, 0.4586, 0.9006], ["Si", 0.2004, 0.312, 0.4722], ["O", 0.3808, 0.318, 0.6676], ["Ba", 0.1817, 0.3007, 0.7094], ["Ba", 0.6493, 0.8693, 0.5027], ["O", 0.3587, 0.6379, 0.5225], ["Ba", 0.4288, 0.8826, 0.9157], ["O", 0.7281, 0.1878, 0.6434], ["Ba", 0.2277, 0.9111, 0.7284], ["Ba", 0.6241, 0.2122, 0.8674], ["Ba", 0.0612, 0.3571, 0.5732], ["Ba", 0.2307, 0.9068, 0.4755], ["O", 0.3488, 0.3561, 0.7689], ["O", 0.553, 0.2248, 0.7606], ["O", 0.0379, 0.5463, 0.4284], ["O", 0.8195, 0.7082, 0.9004], ["Si", 0.7121, 0.7815, 0.8741], ["O", 0.9133, 0.33, 0.7145], ["O", 0.5428, 0.7265, 0.9659], ["Si", 0.2266, 0.8391, 0.818], ["O", 0.1572, 0.5767, 0.5663], ["O", 0.9829, 0.3387, 0.7868], ["Si", 0.3195, 0.0931, 0.8493], ["Si", 0.9274, 0.2457, 0.7538], ["Ba", 0.9244, 0.1192, 0.4885], ["Ba", 0.3001, 0.5516, 0.6396], ["O", 0.4747, 0.6326, 0.5899], ["O", 0.3751, 0.8701, 0.4043], ["Ba", 0.6777, 0.57, 0.6322], ["O", 0.8022, 0.1618, 0.5712], ["O", 0.6448, 0.794, 0.6601], ["Si", 0.6182, 0.1426, 0.4475], ["O", 0.9392, 0.915, 0.904], ["O", 0.0488, 0.755, 0.7239], ["O", 0.8014, 0.4828, 0.762], ["O", 0.798, 0.3917, 0.837], ["O", 0.9165, 0.5706, 0.6988], ["Ba", 0.1875, 0.5314, 0.7972], ["Si", 0.2148, 0.6636, 0.5338], ["Ba", 0.2418, 0.2498, 0.9296], ["O", 0.6213, 0.1215, 0.9879], ["O", 0.1372, 0.648, 0.4921], ["Ba", 0.5003, 0.5365, 0.9306]]}, "definitions": "The barrier for holes is the channel's valence edge less the insulator's, and that for electrons is the insulator's conduction edge less the channel's. By our own rule, the glass's valence edge passes over one filled level for every 20 anions, which in oxides usually puts it 0.2 to 0.7 eV under the highest, and with nitrogen can put it further. Its conduction edge passes over up to as many empty levels that are spread over fewer than ten atoms.", "run_times": ["r²SCAN and HSE06 on the channel's crystal in our DFT code (8 atoms): 26 s on 16 vCPUs (Intel Xeon).", "melt, quench and vibrations of the glass with PET-MAD, 6 runs (105 atoms): 1,019 to 1,570 s each on 4 vCPUs (AMD EPYC, Intel Xeon).", "r²SCAN relaxation of the glass in our DFT code, 6 runs (105 atoms): 133 to 418 s each on 16 vCPUs (AMD EPYC).", "levels of the glass in our DFT code, once with HSE06 and twice with dielectric-dependent PBE0, 6 runs (105 atoms): 228 to 705 s each on 16 vCPUs (AMD EPYC, Intel Xeon).", "melt and quench of the insulator on the channel with PET-MAD, 10 runs (219 atoms): 953 to 1,199 s each on 16 vCPUs (AMD EPYC, Intel Xeon).", "r²SCAN relaxation of the stack in our DFT code, 10 runs (219 atoms): 134 to 570 s each on 16 vCPUs (AMD EPYC, Intel Xeon)."]}